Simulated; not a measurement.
{"formula": "K2Tl3InCl6", "space_group": "C2/m", "property": "spin–orbit splittings at the band edges", "method": {"name": "r²SCAN with spin–orbit coupling", "program": "dft", "known_error": "In our tests on 11 semiconductors with no atom heavier than tellurium, r²SCAN's split-off energies were typically 5% under the measured ones (in Carrier and Wei, arXiv:cond-mat/0403409), while its gaps are usually too narrow, and its spin splittings have had only one test against measurement (Sakano et al., arXiv:1205.3005)."}, "notes": ["The bands, and so the gap, were made self-consistent with spin–orbit coupling, with no atom moved.", "The crystal has an inversion, which with time reversal keeps every level twofold, so no band's spins are split.", "Coordinates of k are in the reciprocal axes of the conventional cell.", "The remaining notes are on the crystal's structure and ground state.", "Without spin–orbit coupling, the gap in r²SCAN+rVV10 of a halide of Tl or Pb is typically about 10% too narrow.", "With spin–orbit coupling a gap in r²SCAN+rVV10 is usually too narrow, so it needn't be nearer the real one than the gap without."], "values": {"r²SCAN_gap_without_the_coupling_eV": 2.61, "r²SCAN_gap_with_the_coupling_eV": 2.47, "valence_top_at": "near k = (0.17, 0.5, 0)", "conduction_bottom_at": "zone-boundary point k = (0.5, 0.5, 0)", "valence_spin_splitting_meV": 0, "valence_spin_splitting_coefficient_α_eV_Å": 0, "conduction_spin_splitting_meV": 0, "conduction_spin_splitting_coefficient_α_eV_Å": 0}, "structure": {"cell": {"a": 19.467, "b": 4.437, "c": 8.98, "beta": 103.28}, "sites": [["K", "4i", 0.3324, 0, 0.1647], ["Tl", "2a", 0, 0, 0], ["Tl", "4i", 0.3346, 0, 0.6662], ["In", "2c", 0, 0, 0.5], ["Cl", "4i", 0.1681, 0, 0.5936], ["Cl", "4i", 0.1688, 0, 0.0795], ["Cl", "4i", 0.495, 0, 0.2494]], "relaxed_in": "r²SCAN+rVV10", "starting_structure": "a calculated one from the Alexandria database"}, "ground_state": {"method": "r²SCAN+rVV10", "program": "dft", "energy_above_hull_meV_per_atom": 46, "magnetic_order": "none"}, "notes_on_the_results": {"notes": ["Without the coupling, neither edge is a threefold level that lies clear of the other bands, so no split-off energy is given."]}, "run_times": {"this_property": ["r²SCAN single point, 2 runs (12 atoms): 5 s (24 k-points) and 11 s (120 k-points) on 4 vCPUs (AMD EPYC).", "r²SCAN single point with band energies, 2 runs (12 atoms, 24 k-points): 7 s (bands at 50 k-points) and 8 s (bands at 64 k-points) on 16 vCPUs (AMD EPYC).", "r²SCAN single point with band energies (12 atoms, 24 k-points, bands at 15 k-points): 7 s on 4 vCPUs (AMD EPYC).", "r²SCAN+SOC single point with band energies (12 atoms, 24 k-points, with a search for the band edges over many further k-points): 12 s on 16 vCPUs (Intel Xeon).", "Together these used 8.7 vCPU-minutes."]}}